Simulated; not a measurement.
{"material": "amorphous SiO₂/largely crystalline HfO₂ with an oxide layer of 50% In and 50% Sn", "family": "dipole layers between amorphous silica and largely crystalline hafnia", "design": {"dopant": "Sn", "codopant": "In", "share": 50}, "added_cations_1e14_per_cm2": {"In": 3.63, "Sn": 3.63}, "method": "Learned potentials made this structure. NEP89 quenched the two films, and PET-MAD relaxed them, and then, with every mass set to 25 u, melted the middle of the stack at 5000 K, held it at 3200 K for 4.5 ps, cooled it to 1400 K in 9 ps and then to 100 K, and relaxed it. r²SCAN at 500 eV (PAW, Γ point, dipole correction) then relaxed it for up to 12 steps, towards 0.12 eV/Å. Atoms tagged 0 stayed where the potentials put them, and those tagged 2 moved as one body. The undoped stacks' and crystalline oxides' values were calculated beforehand in the DFT code, with the same PAW files. A threshold shift is the vacuum step of a blank, which is the same stack with a layer of HfO₂, less this stack's.", "check_against_measurements": "This method missed its check: for six elements, differences between mean shifts were 0.32 V off, where 0.25 was allowed and predicting no change gives 0.44. That supports a large change's direction, and not its size. The other quantities are unchecked. No measured shift was compared for In. No measured shift was compared for Sn.", "limits": "There is no silicon channel, gate metal or fixed charge, and the layer was put at the interface by hand. The potentials have no explicit long-range electrostatics. PET-MAD's energies favour large dipoles more than r²SCAN's do, so it probably exaggerates differences between layers. The slab's free faces can set its gap. The melt's height is fixed by an assumed volume for each oxide, which the added thickness mostly repeats.", "note": "This is one small glass. Its step scatters from glass to glass by 0.6 to 1.2 V, depending on the layer, so only the mean of many is a prediction. A state's shares are as the DFT code divides it among the atoms, and another division would give other shares.", "zero_of_the_shifts": "The blank only adds HfO₂ to HfO₂, which should shift nothing, yet its vacuum step lies 0.26 ± 0.05 V from that of the stack with no layer, for an unknown cause. So the zero of these shifts is unsure by about that much, and those from the blank were mostly more negative than the measured ones. This layer's mean shift is negative from the blank and positive from the stack with no layer, so the calculation doesn't show which way it moves a threshold.", "threshold_shift_of_all_cells_V": {"mean": -0.106, "standard_error": 0.069, "cells": 125, "mean_from_the_stack_with_no_layer": 0.149}, "r2SCAN": {"vacuum_step_hafnia_less_silica_eV": -1.225, "slab_gap_eV": 3.065, "highest_filled_state_shares": {"O": 0.95, "Si": 0.0, "Hf": 0.04, "In": 0.0, "Sn": 0.0}, "lowest_empty_state_shares": {"O": 0.57, "Si": 0.03, "Hf": 0.05, "In": 0.11, "Sn": 0.24}, "threshold_shift_V": 0.451, "largest_force_left_eV_per_angstrom": 1.427, "dopants": {"In": {"effective_coordination_number": 5.01, "oxygen_bond_angstrom": 2.127, "share_of_its_oxygens_on_Si": 0.37, "share_of_its_oxygens_on_Hf": 0.68}, "Sn": {"effective_coordination_number": 5.07, "oxygen_bond_angstrom": 2.029, "share_of_its_oxygens_on_Si": 0.33, "share_of_its_oxygens_on_Hf": 0.67}}, "Si_O_Si_bridges": 42, "oxygens_on_one_Si": 12, "O_O_bonds": 0}, "structure_from_the_learned_potentials": {"cell_angstrom": [10.5, 10.5, 29.0], "elements": "O O O O O O Si O O O O Si O Si O O O O O O Si Si O O O Si O O Si Si O O Si O O O Si Si O O O Si O Si O Si O O O O O Si Si Si O O Si Si O Si O Si O Si O O O Si O O O Si O O O Hf O O O Hf Hf Hf O O O Hf Hf O O O O O O O O O O O Hf O O Hf O Hf O Hf O O Hf Hf O O Hf O O Hf Hf Hf O O O O O Hf Hf Hf O O O O O O Hf O O O Hf Hf O O Hf Hf O O O O In Sn O O O O O O O O Sn O In O In Sn O Sn In O", "tags": "1000110101101101010001000110101111010011010010111001100011011011001000101211222212112122121222211111122121122121211221122221211112122112111222121111111111111111111111", "positions_angstrom": [[9.009, 7.668, 12.303], [0.661, 9.747, 8.167], [6.392, 0.08, 5.902], [7.056, 6.276, 7.792], [0.722, 1.224, 9.869], [6.449, 4.676, 9.689], [3.548, 4.322, 8.414], [3.471, 0.399, 11.863], [1.014, 5.761, 5.544], [1.83, 9.348, 10.563], [0.484, 9.218, 19.768], [2.032, 4.522, 5.843], [2.05, 7.301, 13.819], [6.085, 8.738, 9.718], [0.21, 8.219, 6.049], [8.845, 2.208, 9.493], [8.786, 9.761, 6.892], [3.815, 5.373, 9.598], [6.623, 9.384, 8.316], [3.448, 2.837, 9.061], [7.683, 5.137, 8.723], [3.296, 10.076, 10.473], [4.848, 4.446, 7.444], [6.923, 8.059, 5.967], [3.56, 4.6, 5.191], [10.455, 5.613, 9.417], [5.726, 7.18, 9.651], [0.083, 6.417, 7.955], [0.58, 10.096, 9.783], [8.781, 2.547, 7.916], [10.212, 2.652, 11.734], [5.417, 4.324, 13.95], [3.585, 0.304, 13.5], [0.756, 0.842, 16.253], [0.452, 0.403, 5.789], [4.595, 9.661, 14.013], [10.4, 6.648, 6.345], [6.131, 1.59, 6.469], [0.885, 6.394, 10.52], [1.33, 3.136, 14.869], [1.228, 3.154, 5.394], [5.912, 5.675, 13.168], [7.602, 1.926, 7.029], [0.953, 1.858, 6.355], [10.122, 5.397, 12.964], [5.069, 4.354, 5.838], [8.846, 5.727, 9.733], [4.707, 9.337, 10.295], [0.336, 4.001, 9.531], [2.431, 1.623, 6.964], [10.278, 2.245, 7.409], [8.586, 9.109, 11.652], [10.32, 2.556, 10.178], [3.51, 1.493, 8.157], [5.62, 2.829, 5.518], [5.017, 1.381, 7.623], [8.791, 6.35, 13.232], [0.691, 0.039, 14.847], [8.871, 6.285, 5.859], [5.295, 5.738, 10.178], [9.757, 9.626, 10.637], [7.275, 6.494, 6.2], [3.825, 7.288, 16.201], [8.362, 0.732, 14.032], [2.263, 4.556, 7.455], [8.531, 4.134, 7.784], [7.244, 8.953, 10.801], [10.399, 9.663, 6.721], [6.222, 5.468, 5.445], [3.064, 0.186, 8.966], [8.176, 10.075, 12.909], [7.186, 9.444, 6.781], [5.963, 1.264, 18.115], [4.01, 10.283, 23.797], [4.037, 1.524, 20.162], [9.107, 8.187, 19.634], [9.246, 2.637, 21.795], [7.506, 7.843, 23.751], [7.512, 10.286, 23.799], [5.757, 3.884, 23.379], [5.837, 2.525, 19.678], [7.509, 1.226, 22.274], [6.604, 4.381, 16.811], [7.614, 1.523, 20.188], [4.008, 2.59, 23.746], [0.15, 2.858, 16.592], [4.012, 6.471, 22.273], [9.259, 0.107, 21.985], [7.157, 8.403, 16.296], [4.007, 5.034, 23.805], [0.499, 1.51, 20.161], [2.252, 2.63, 21.794], [0.512, 5.03, 23.809], [9.254, 7.884, 21.794], [5.761, 0.108, 21.982], [5.776, 7.028, 13.987], [7.207, 9.133, 19.196], [2.375, 6.295, 18.339], [0.436, 5.494, 18.445], [7.513, 6.736, 20.154], [0.43, 6.769, 20.06], [5.762, 9.136, 23.371], [5.755, 2.634, 21.791], [3.273, 3.624, 14.31], [7.507, 5.035, 23.809], [9.305, 2.773, 19.698], [9.284, 9.408, 17.768], [0.502, 2.588, 23.75], [9.256, 3.885, 23.384], [5.669, 7.816, 19.719], [5.761, 5.355, 21.989], [9.687, 1.629, 18.017], [7.509, 6.474, 22.279], [1.905, 8.945, 17.6], [3.649, 4.434, 16.048], [2.263, 9.133, 23.372], [0.513, 6.468, 22.276], [7.203, 10.2, 17.341], [3.98, 6.712, 20.221], [2.268, 7.88, 21.787], [7.502, 2.592, 23.752], [4.016, 7.841, 23.745], [9.261, 5.358, 21.997], [2.186, 2.778, 19.632], [4.009, 1.222, 22.272], [2.292, 7.94, 19.596], [0.302, 8.992, 15.216], [4.037, 9.081, 19.457], [9.357, 4.179, 18.0], [0.518, 7.839, 23.743], [4.131, 3.816, 19.018], [2.261, 5.352, 21.986], [9.26, 9.137, 23.377], [5.216, 9.768, 16.828], [8.621, 6.595, 14.776], [0.51, 10.28, 23.802], [7.524, 5.341, 18.27], [4.045, 5.342, 17.692], [1.502, 3.781, 17.747], [2.257, 0.104, 21.983], [0.508, 1.22, 22.276], [2.258, 3.884, 23.379], [2.234, 1.2, 18.314], [5.762, 7.883, 21.787], [0.5, 6.521, 16.52], [3.935, 1.784, 14.054], [9.239, 7.832, 16.212], [1.907, 7.709, 15.818], [5.119, 5.752, 11.77], [2.078, 10.45, 14.068], [7.803, 2.19, 13.615], [7.337, 3.959, 19.639], [2.519, 4.56, 12.742], [7.872, 0.421, 15.55], [9.07, 6.751, 18.158], [5.732, 6.443, 18.195], [5.322, 8.363, 15.349], [10.036, 0.862, 14.035], [7.13, 3.586, 15.017], [0.526, 4.046, 19.998], [4.039, 0.242, 18.23], [1.425, 6.126, 12.4], [7.512, 5.393, 12.845], [0.539, 0.012, 18.207], [10.149, 3.29, 13.552], [9.227, 3.583, 15.381]]}, "structure_after_r2SCAN": {"cell_angstrom": [10.5, 10.5, 29.0], "elements": "O O O O O O Si O O O O Si O Si O O O O O O Si Si O O O Si O O Si Si O O Si O O O Si Si O O O Si O Si O Si O O O O O Si Si Si O O Si Si O Si O Si O Si O O O Si O O O Si O O O Hf O O O Hf Hf Hf O O O Hf Hf O O O O O O O O O O O Hf O O Hf O Hf O Hf O O Hf Hf O O Hf O O Hf Hf Hf O O O O O Hf Hf Hf O O O O O O Hf O O O Hf Hf O O Hf Hf O O O O In Sn O O O O O O O O Sn O In O In Sn O Sn In O", "tags": "1000110101101101010001000110101111010011010010111001100011011011001000101211222212112122121222211111122121122121211221122221211112122112111222121111111111111111111111", "positions_angstrom": [[9.021, 8.079, 12.53], [0.661, 9.747, 8.167], [6.392, 0.08, 5.902], [7.056, 6.276, 7.792], [0.784, 1.259, 9.781], [6.434, 4.739, 9.706], [3.548, 4.322, 8.414], [3.557, 0.587, 11.757], [1.014, 5.761, 5.544], [1.846, 9.412, 10.6], [0.492, 9.592, 19.325], [2.032, 4.522, 5.843], [2.139, 7.739, 13.493], [6.043, 8.706, 9.672], [0.21, 8.219, 6.049], [8.903, 2.256, 9.512], [8.786, 9.761, 6.892], [3.77, 5.346, 9.615], [6.623, 9.384, 8.316], [3.448, 2.837, 9.061], [7.683, 5.137, 8.723], [3.328, 10.13, 10.474], [4.848, 4.446, 7.444], [6.923, 8.059, 5.967], [3.56, 4.6, 5.191], [10.44, 5.641, 9.383], [5.508, 7.216, 9.434], [0.083, 6.417, 7.955], [0.603, 10.139, 9.769], [8.781, 2.547, 7.916], [10.563, 2.732, 11.672], [5.427, 4.529, 13.876], [3.483, 0.613, 13.387], [0.658, 1.187, 15.882], [0.452, 0.403, 5.789], [4.355, 9.979, 14.157], [10.4, 6.648, 6.345], [6.131, 1.59, 6.469], [0.829, 6.532, 10.413], [1.092, 3.49, 14.454], [1.228, 3.154, 5.394], [5.899, 5.884, 13.091], [7.602, 1.926, 7.029], [0.953, 1.858, 6.355], [10.07, 5.741, 12.883], [5.069, 4.354, 5.838], [8.843, 5.713, 9.74], [4.756, 9.402, 10.357], [0.38, 4.057, 9.458], [2.431, 1.623, 6.964], [10.278, 2.245, 7.409], [8.498, 9.302, 11.571], [10.422, 2.603, 10.108], [3.51, 1.493, 8.157], [5.62, 2.829, 5.518], [5.017, 1.381, 7.623], [8.704, 6.624, 13.196], [0.536, 0.352, 14.502], [8.871, 6.285, 5.859], [5.247, 5.795, 10.132], [9.727, 9.766, 10.602], [7.275, 6.494, 6.2], [3.822, 7.636, 15.943], [8.105, 1.148, 13.607], [2.263, 4.556, 7.455], [8.531, 4.134, 7.784], [7.29, 8.689, 10.694], [10.399, 9.663, 6.721], [6.222, 5.468, 5.445], [3.064, 0.186, 8.966], [7.808, 10.454, 12.548], [7.186, 9.444, 6.781], [5.897, 1.712, 17.516], [3.995, 10.674, 23.233], [4.09, 1.936, 19.609], [9.13, 8.573, 19.155], [9.231, 3.027, 21.231], [7.491, 8.233, 23.187], [7.497, 10.676, 23.236], [5.742, 4.274, 22.815], [5.818, 3.043, 19.061], [7.494, 1.616, 21.71], [6.284, 4.37, 16.875], [7.548, 1.922, 19.586], [3.992, 2.981, 23.182], [-0.022, 3.187, 16.143], [3.997, 6.861, 21.709], [9.244, 0.497, 21.422], [7.353, 9.174, 15.628], [3.991, 5.424, 23.241], [0.444, 1.863, 19.564], [2.237, 3.02, 21.23], [0.497, 5.42, 23.245], [9.239, 8.274, 21.23], [5.746, 0.498, 21.418], [5.754, 7.254, 13.911], [7.316, 9.604, 18.843], [2.331, 6.603, 17.896], [0.414, 5.838, 17.966], [7.452, 7.132, 19.595], [0.405, 7.144, 19.548], [5.746, 9.526, 22.808], [5.74, 3.024, 21.227], [3.067, 3.909, 14.103], [7.492, 5.425, 23.245], [9.223, 3.173, 19.186], [9.314, 9.817, 17.33], [0.487, 2.978, 23.186], [9.241, 4.275, 22.82], [5.646, 8.348, 19.1], [5.746, 5.745, 21.425], [9.446, 1.943, 17.525], [7.494, 6.864, 21.715], [1.921, 9.312, 17.176], [3.455, 4.882, 15.728], [2.248, 9.523, 22.808], [0.498, 6.858, 21.713], [7.315, 10.718, 17.05], [4.077, 7.06, 19.58], [2.253, 8.27, 21.223], [7.486, 2.982, 23.188], [4.001, 8.231, 23.181], [9.245, 5.748, 21.433], [2.182, 3.208, 19.084], [3.994, 1.612, 21.708], [2.272, 8.302, 19.09], [0.296, 9.284, 14.855], [3.925, 9.52, 19.208], [9.276, 4.563, 17.555], [0.502, 8.229, 23.18], [4.018, 4.254, 18.625], [2.245, 5.742, 21.423], [9.245, 9.527, 22.813], [5.396, 9.701, 17.046], [8.439, 6.734, 14.749], [0.495, 10.67, 23.238], [7.508, 5.712, 17.894], [4.118, 5.779, 17.304], [1.363, 4.048, 17.284], [2.242, 0.494, 21.419], [0.493, 1.61, 21.712], [2.243, 4.274, 22.815], [2.255, 1.562, 17.832], [5.746, 8.273, 21.223], [0.521, 6.83, 16.045], [3.853, 2.084, 13.942], [9.268, 8.188, 15.829], [1.933, 8.066, 15.463], [5.082, 5.984, 11.712], [1.888, 10.884, 13.673], [7.827, 2.66, 13.064], [7.39, 4.433, 19.373], [2.563, 4.947, 12.539], [7.377, 1.216, 15.108], [9.068, 7.128, 17.691], [5.857, 6.985, 17.519], [5.398, 8.662, 15.222], [9.744, 1.01, 13.806], [6.842, 3.452, 15.012], [0.501, 4.425, 19.536], [4.042, 0.599, 17.885], [1.384, 6.449, 12.273], [7.48, 5.723, 12.634], [0.522, 0.456, 17.842], [9.685, 3.657, 13.202], [8.918, 3.874, 15.106]]}, "run_times": ["melt and quench of 2 cells with the learned potential PET-MAD, 64 runs (166 atoms): 2,500 to 6,075 s each on 4 vCPUs (AMD EPYC, Intel Xeon).", "r²SCAN relaxation, 127 runs (166 atoms): 131 to 1,155 s each on 16 vCPUs (AMD EPYC, Intel Xeon).", "HSE06 single point, 4 runs (166 atoms): 437 to 1,219 s each on 16 vCPUs (AMD EPYC, Intel Xeon)."]}